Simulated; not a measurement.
{"formula": "Cr4Mn2Ga3N3", "space_group": "C2/c", "property": "band gap", "method": {"name": "HSE06, without phonons or spin–orbit coupling", "program": "dft", "known_error": "In our tests HSE06 left no gap in two magnets that are measured to have one of about 1 eV or more."}, "notes": ["The calculation keeps the crystal's symmetry, so it could miss a gap that needs orbitals or charges to order, or atoms to pair.", "The remaining notes are on the crystal's structure and ground state.", "r²SCAN can give a metal moments that are too large, or that the real one lacks, and can choose the wrong order."], "structure": {"cell": {"a": 8.699, "b": 5.063, "c": 13.185, "beta": 102.73}, "sites": [["Cr", "8f", 0.1107, 0.0852, 0.0832], ["Cr", "8f", 0.2233, 0.0828, 0.4166], ["Mn", "8f", 0.049, 0.418, 0.9013], ["Ga", "4e", 0, 0.9454, 0.25], ["Ga", "8f", 0.1812, 0.4023, 0.25], ["N", "4c", 0.25, 0.25, 0], ["N", "8f", 0.0834, 0.2496, 0.5001]], "relaxed_in": "r²SCAN", "starting_structure": "a calculated one from the Open Quantum Materials Database"}, "values": {"band_gap_eV": 0.0}, "ground_state": {"method": "r²SCAN", "program": "dft", "energy_above_hull_meV_per_atom": 50, "band_gap_eV": 0.0, "magnetic_order": "antiferromagnetic"}, "run_times": {"this_property": ["HSE06 single point with band energies, 2 runs (24 atoms, 54 k-points, bands at 12 k-points, spin-polarised): 3.7 to 4.7 min each on 16 vCPUs.", "PBEsol+U single point, 6 runs (24 atoms, 9 k-points, spin-polarised): 7 to 38 s each on 4 vCPUs, summing to 2.1 min.", "PBEsol+U search for the lowest filling of the orbitals (24 atoms, 9 k-points, spin-polarised, light settings): 2.5 min on 4 vCPUs (AMD EPYC).", "Together these used 2.5 vCPU-hours."]}}